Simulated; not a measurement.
{"material": "Fm-3m TaN(100) on P-3m1 Sb₂Te(0001)", "family": "joints between two conductors", "design": {"substrate": "Sb2Te", "film": "TaN Fm-3m", "fit": 1}, "method": "One abrupt interface between two stoichiometric slabs in vacuum, at 0 K, with the film strained to the substrate. Each crystal was relaxed beforehand in r²SCAN+rVV10 in VASP. The learned potential PET-MAD ranked its faces and endings, and with D3 chose the arrangement, and but for a ferromagnet set the film's thinning and inner displacements and each slab's far face, which DFT holds as they are. r²SCAN+rVV10 in our DFT code (PAW, 480 eV, dipole correction) relaxed up to 6 Å on each side of the interface, and the same atoms of each slab alone, for up to three pairs of endings. The values are those of the pair with the highest work of separation less what its two cuts cost in the potential.", "check_against_measurements": {"summary": "The works were compared with published values for 30 pairs. The 6 pairs of solid elements, whose values rest on estimated surface energies, were 0.27 J/m² off (root mean square), but the 24 of a metal on a carbide, nitride or boride, mostly measured as liquid drops and then raised by 28% (the median by which the solid metals' calculated surface energies exceed their liquids' measured surface tensions), were 1.3 J/m² too high on average, and their differences hardly beat predicting none (1.15 against 1.26 J/m²). The work functions of 41 faces, nearly all of elements, were 0.31 eV off, and 0.11 eV too low on average. Works between other compounds, and the distance, are unchecked. About a fifth of the library was added after this comparison: most of its magnets, ordered alloys and semimetals, every crystal of over 24 atoms, and those with Pr, Nd or a noble gas.", "properties": {"work of separation": {"bar": "missed, with an error in a change of 1.18 J/m², against a bar of 0.45 and 1.44 for predicting no change", "least_change_taken_as_resolved": "1.45 J/m²"}, "contact potential": {"bar": "missed, with an error in a change of 0.41 eV, against a bar of 0.30 and 0.82 for predicting no change", "least_change_taken_as_resolved": "0.45 eV"}}}, "known_limit": "Where a line on other endings gives only their values, their warnings weren't printed. Such an ending may have a field, charge in its bands, next to no gap or rearranged atoms, as about half of those in a test of junctions did.", "warnings": ["Nothing tests whether the two crystals would react, or whether this interface could be grown. Other faces, endings or oxygen contents can give very different values."], "caution": "Some of these results are doubtful; see the notes after them.", "substrate": {"formula": "Sb2Te", "space_group": "P-3m1", "lattice_lengths_A": [4.316, 4.316, 17.768], "face": "(0001)", "cells_in_the_ending": 1, "outer_planes_before_relaxing": "Sb, Sb at 1.5 Å", "bare_work_function_eV": 4.31}, "film": {"formula": "TaN", "space_group": "Fm-3m", "lattice_lengths_A": [4.389, 4.389, 4.389], "face": "(100)", "cells_in_the_ending": 1, "outer_planes_before_relaxing": "TaN, TaN at 2.2 Å", "bare_work_function_eV": 3.17}, "fit": "5 cells of TaN(100) on 3 of Sb₂Te(0001), with [001] along [11-20], in 48.4 Å² and 87 atoms; the film is strained by +2.2% and −1.7% in the plane and +0.2% along its normal", "values": {"work_of_separation_J_per_m2": 1.05, "shortest_distance_across_A": 2.85, "contact_potential_eV": -1.15}, "standard_errors": {}, "definitions": {"work_of_separation_J_per_m2": "The energy to part the interface into two relaxed slabs, with the film still strained.", "shortest_distance_across_A": "The shortest distance between an atom of the substrate and one of the film.", "contact_potential_eV": "The film's work function less the substrate's, on the bare faces that join."}, "search": ["the learned potential PET-MAD, with D3's dispersion, relaxed 32 placings of 2 pairs of endings, and has a work of separation of 0.92 J/m² for this one", "Sb₂Te ends, before relaxing and in one cell of its face, in Sb, Sb at 1.5 Å", "TaN ends, before relaxing and in one cell of its face, in TaN, TaN at 2.2 Å"], "other_endings": ["in the same DFT with Sb₂Te ending in Te, Sb at 1.7 Å, which ranks 0.22 J/m² behind: contact potential −1.22 eV and work of separation 0.83 J/m²"], "bonding": "shortest distance across 2.85 Å (Ta–Sb, the film's atom first); contacts within 1.17 times their covalent radii and 0.7 Å of both atoms' shortest: Ta–Sb 8.3 per nm² at 2.85–3.11 Å", "structure": {"cell_A": [[4.316, 0.0, 0.0], [-2.158, 11.213, 0.0], [0.0, 0.0, 43.2]], "symbols": "Te Sb Te Sb Te Sb Sb Sb Sb Te Sb Te Sb Te Sb Sb Sb Sb Te Sb Te Sb Te Sb Sb Sb Sb Ta N Ta N Ta N Ta N Ta N Ta N Ta N Ta N Ta N Ta N Ta N Ta N Ta N Ta N Ta N Ta N Ta N Ta N Ta N Ta N Ta N Ta N Ta N Ta N Ta N Ta N Ta N Ta N Ta N Ta N", "substrate_atoms": 27, "positions_from_the_learned_potential_A": [[0.0, 2.49, 7.04], [2.16, 1.25, 8.72], [0.0, 0.0, 10.69], [0.0, 2.49, 12.61], [2.16, 1.25, 14.3], [0.0, 0.0, 16.85], [-0.0, 2.55, 18.39], [2.15, 1.16, 20.4], [4.31, 0.01, 21.95], [2.16, 6.23, 7.04], [0.0, 4.99, 8.72], [2.16, 3.74, 10.69], [2.16, 6.23, 12.61], [0.0, 4.98, 14.3], [2.16, 3.74, 16.85], [2.16, 6.22, 18.4], [0.0, 4.96, 20.95], [2.16, 3.41, 22.12], [0.0, 9.97, 7.04], [2.16, 8.73, 8.72], [0.0, 7.48, 10.69], [0.0, 9.97, 12.61], [2.16, 8.72, 14.3], [0.0, 7.48, 16.85], [-0.0, 9.96, 18.33], [2.16, 8.76, 20.5], [-0.0, 7.82, 22.2], [2.14, 8.9, 35.8], [-0.02, 8.91, 36.16], [-0.01, 9.05, 33.88], [2.15, 9.06, 33.63], [2.14, 8.95, 31.43], [-0.02, 8.93, 31.62], [-0.02, 9.07, 29.43], [2.14, 9.27, 29.19], [2.14, 9.02, 27.0], [-0.02, 9.26, 27.18], [-0.01, 9.02, 24.94], [2.15, 9.21, 24.78], [-0.02, 2.18, 35.8], [2.14, 2.18, 36.16], [2.15, 2.33, 33.88], [-0.01, 2.33, 33.63], [-0.02, 2.22, 31.43], [2.14, 2.2, 31.62], [2.13, 2.5, 29.43], [-0.02, 2.35, 29.15], [-0.02, 2.4, 26.93], [2.14, 2.3, 27.19], [2.14, 2.55, 24.93], [-0.01, 2.38, 24.68], [-0.02, 11.15, 35.8], [2.14, 11.15, 36.16], [-0.01, 0.08, 33.88], [2.15, 0.09, 33.63], [-0.02, 11.19, 31.43], [2.14, 11.18, 31.62], [-0.02, 0.2, 29.43], [2.14, 0.19, 29.2], [2.14, 0.18, 26.93], [-0.02, 0.12, 27.14], [-0.02, 0.21, 24.88], [2.14, 0.19, 24.77], [-0.02, 6.66, 35.8], [2.14, 6.67, 36.16], [2.15, 6.81, 33.88], [-0.01, 6.82, 33.63], [-0.02, 6.71, 31.43], [2.14, 6.69, 31.62], [2.14, 7.03, 29.41], [-0.02, 6.78, 29.25], [-0.02, 7.02, 27.1], [2.13, 6.74, 27.2], [2.14, 7.01, 25.06], [-0.01, 6.75, 24.98], [2.14, 4.42, 35.8], [-0.02, 4.42, 36.16], [-0.01, 4.57, 33.88], [2.15, 4.57, 33.63], [2.14, 4.47, 31.43], [-0.02, 4.45, 31.62], [-0.02, 4.53, 29.43], [2.14, 4.78, 29.24], [2.14, 4.49, 27.07], [-0.02, 4.72, 27.21], [-0.01, 4.54, 25.04], [2.15, 4.79, 24.91]], "relaxed_positions_A": [[0.0, 2.49, 7.04], [2.16, 1.25, 8.72], [0.0, 0.0, 10.69], [0.0, 2.49, 12.61], [2.16, 1.25, 14.3], [0.0, 0.0, 16.85], [-0.0, 2.5, 18.38], [2.15, 1.18, 20.51], [4.31, 0.07, 22.1], [2.16, 6.23, 7.04], [0.0, 4.99, 8.72], [2.16, 3.74, 10.69], [2.16, 6.23, 12.61], [0.0, 4.98, 14.3], [2.16, 3.74, 16.85], [2.16, 6.22, 18.4], [0.03, 5.01, 22.18], [2.19, 3.18, 22.43], [0.0, 9.97, 7.04], [2.16, 8.73, 8.72], [0.0, 7.48, 10.69], [0.0, 9.97, 12.61], [2.16, 8.72, 14.3], [0.0, 7.48, 16.85], [-0.0, 9.95, 18.37], [2.15, 8.81, 20.76], [-0.01, 8.14, 22.54], [2.18, 8.94, 36.07], [0.02, 8.94, 36.42], [0.03, 9.09, 34.15], [2.19, 9.09, 33.9], [2.18, 8.98, 31.7], [0.02, 8.96, 31.89], [0.01, 9.45, 29.7], [2.17, 9.28, 29.51], [2.17, 9.09, 27.31], [0.01, 9.43, 27.47], [0.01, 9.13, 25.24], [2.17, 9.37, 25.14], [0.02, 2.21, 36.07], [2.18, 2.21, 36.42], [2.19, 2.36, 34.15], [0.03, 2.36, 33.9], [0.02, 2.26, 31.7], [2.18, 2.24, 31.89], [2.17, 2.66, 29.74], [0.02, 2.57, 29.47], [0.01, 2.48, 27.22], [2.16, 2.48, 27.57], [2.18, 2.56, 25.22], [0.02, 2.54, 24.94], [0.02, 11.18, 36.07], [2.18, 11.18, 36.42], [0.03, 0.12, 34.15], [2.19, 0.12, 33.9], [0.02, 11.23, 31.7], [2.18, 11.21, 31.89], [0.01, 0.33, 29.72], [2.17, 0.43, 29.48], [2.17, 0.39, 27.25], [0.01, 0.2, 27.4], [0.01, 0.42, 25.19], [2.17, 0.24, 25.08], [0.02, 6.69, 36.07], [2.18, 6.7, 36.42], [2.19, 6.84, 34.15], [0.03, 6.85, 33.9], [0.02, 6.74, 31.7], [2.18, 6.72, 31.89], [2.18, 7.03, 29.68], [0.02, 7.14, 29.55], [0.02, 7.17, 27.36], [2.18, 6.81, 27.44], [2.18, 7.13, 25.34], [0.02, 6.86, 25.24], [2.18, 4.45, 36.07], [0.02, 4.45, 36.42], [0.03, 4.6, 34.15], [2.19, 4.6, 33.9], [2.18, 4.5, 31.7], [0.02, 4.48, 31.89], [0.01, 4.87, 29.71], [2.17, 4.83, 29.46], [2.18, 4.57, 27.26], [0.02, 4.83, 27.45], [0.02, 4.66, 25.19], [2.18, 4.86, 25.13]], "largest_force_eV_per_A": 0.046}, "notes_on_the_results": {"warnings": ["The interface has rearranged, moving an atom of Sb in Sb₂Te by 1.5 Å. The work includes that, and another search could end elsewhere."]}, "run_times": ["structure search with the learned potential PET-MAD and D3 (87 atoms): 157 s on 16 vCPUs (AMD EPYC).", "r²SCAN+rVV10 relaxation of a slab in our DFT code, 6 runs (27 to 87 atoms): 21 to 471 s each on 16 vCPUs (AMD EPYC).", "r²SCAN+rVV10 single point of a slab in our DFT code, 5 runs (27 to 87 atoms): 27 to 315 s each on 16 vCPUs (AMD EPYC)."]}